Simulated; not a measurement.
{"material": "4 layers of WS₂, stacked as AbA BcB CaC AbA, in a vertical field", "series": ["4 layers of WS₂, stacked as AbA BcB CaC AbA: the vertical field changes"], "method": "Plane-wave PAW DFT in VASP, for free-standing layers, in r²SCAN+rVV10, rev-vdW-DF2 and LDA at 380 eV and 12×12 k-points. Each method's structures were relaxed with no field or carriers, and their atoms are held, so only the electrons respond. A uniform field is applied across the layers, with a dipole correction. The stated field is the one in the vacuum, which is D/ε₀, and is positive upward. HSE06 gives single points on the r²SCAN+rVV10 structures, at 350 eV and 6×6 k-points. Levels are generalised Kohn–Sham ones, on the mesh and the lines of symmetry, or for HSE06 on its mesh and at the main method's edges and valleys. There is no spin or spin–orbit coupling. Each layer's type of structure is assumed, and it may never have been made in that form. The FFT grids are set by hand, so that compared runs share them, and VASP warns wherever one is under its accurate size.", "definitions": "A stacking's letters are its planes' sites from the bottom, with capitals for the anions and a space between layers. The potential's step is the electrostatic potential in the vacuum above less that below, and so is positive where the dipole points up. Here the applied field's own drop is taken out, so the step has the layers' own dipole and the induced one. The screened thickness is the step's slope against the field, which for a uniform slab is its thickness times 1 − 1/ε. A gap is null where it wasn't calculated, or where the vacuum's own levels come near the conduction edge. Each list runs over the stated points.", "known_errors": ["The response to a field wasn't checked against measurements. With no field, r²SCAN+rVV10's steps are 10% off measured ones in bilayers and 20% in thicker stacks, for BN and dichalcogenides. It puts MoS₂'s above those of WS₂, MoSe₂ and WSe₂, where the one study of all four puts it lowest.", "With the atoms held, the lattice's own response is missing.", "Band edges and gaps weren't checked against measurements. These methods' gaps, HSE06's included, are usually under a free layer's quasiparticle gap."], "fields_V_per_nm": [-2, -1, -0.4, 0, 0.4, 1, 2], "stack": {"potential's_step_mV": {"r²SCAN+rVV10": [-4245.0, -2203.7, -978.7, -162.1, 654.5, 1879.2, 3920.3], "rev-vdW-DF2": [-4343.6, -2263.4, -1015.3, -183.2, 648.9, 1896.8, 3976.0], "LDA": [-4379.2, -2310.7, -1067.2, -238.3, 590.6, 1833.9, 3906.9], "HSE06": [-4181.2, null, null, -145.4, null, null, 3889.8]}, "screened_thickness_A": {"r²SCAN+rVV10": 20.41, "rev-vdW-DF2": 20.8, "LDA": 20.72, "HSE06": 20.18}, "gap_eV": {"r²SCAN+rVV10": [1.019, 1.254, 1.312, 1.268, 1.182, 1.036, 0.765], "rev-vdW-DF2": [1.02, 1.126, 1.131, 1.107, 1.064, 0.974, 0.779], "LDA": [0.968, 1.019, 1.005, 0.978, 0.939, 0.863, 0.704], "HSE06": [1.371, null, null, 1.672, null, null, 1.142]}}, "r²SCAN+rVV10_structure_of_the_stack": {"cell_A": [[2.7482, -1.5867, 0.0], [2.7482, 1.5867, 0.0], [0.0, 0.0, 37.0]], "fractional_positions": {"S": "0.0000 0.0000 0.2040; 0.0000 0.0000 0.2886; 0.3333 0.3333 0.3732; 0.3333 0.3333 0.4578; 0.6667 0.6667 0.5422; 0.6667 0.6667 0.6268; 0.0000 0.0000 0.7114; 0.0000 0.0000 0.7960", "W": "0.3333 0.3333 0.2463; 0.6667 0.6667 0.4155; 0.0000 0.0000 0.5845; 0.3333 0.3333 0.7537"}}, "run_times": ["r²SCAN+rVV10 relaxation in VASP, 2 runs (3 atoms): 62 to 94 s each on 8 vCPUs (AMD EPYC).", "r²SCAN+rVV10 relaxation in VASP (12 atoms): 506 s on 16 vCPUs (AMD EPYC).", "r²SCAN+rVV10 single point and bands in a field in VASP, 6 runs (12 atoms): 191 to 1,099 s each on 32 vCPUs (AMD EPYC, Intel Xeon).", "r²SCAN+rVV10 single point and bands in VASP (12 atoms): 188 s on 32 vCPUs (AMD EPYC).", "rev-vdW-DF2 relaxation in VASP, 2 runs (3 to 12 atoms): 80 to 174 s each on 8 vCPUs (AMD EPYC).", "rev-vdW-DF2 single point and bands in a field in VASP, 6 runs (12 atoms): 159 to 702 s each on 16 vCPUs (AMD EPYC, Intel Xeon).", "rev-vdW-DF2 single point and bands in VASP (12 atoms): 208 s on 16 vCPUs (AMD EPYC).", "LDA relaxation in VASP, 2 runs (3 to 12 atoms): 35 to 362 s each on 8 vCPUs (AMD EPYC).", "LDA single point and bands in a field in VASP, 6 runs (12 atoms): 162 to 605 s each on 16 vCPUs (AMD EPYC).", "LDA single point and bands in VASP (12 atoms): 152 s on 16 vCPUs (AMD EPYC).", "HSE06-D3(BJ) single point in VASP, 3 runs (12 atoms): 1,127 to 3,910 s each on 32 vCPUs (AMD EPYC, Intel Xeon)."]}